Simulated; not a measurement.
{"formula": "Y2Pd3Al5", "space_group": "Cmc2_1", "property": "relaxed structure and formation energy", "method": {"name": "r²SCAN", "program": "dft", "known_error": "On alloys and other crystals with few anions or none in our tests, it missed measured formation enthalpies by 0.05 eV per atom and volumes by 1.5% on average. Its competing phases and elements may have used any of our builds. Put on one zero, their energies agreed within 0.13 meV per atom in nine of ten, but about one magnetic run in fifty ended in another state."}, "notes": ["A learned potential took the relaxation's first steps, and DFT finished it. No distortion of lower symmetry was looked for, except any that an order of spins or orbitals brings, so the crystal may be unstable against one.", "The hull is built from a list of measured and predicted phases of these elements, in the same method. Most of those were relaxed by a learned potential and then loosely by DFT, which in a few left the potential's cell as it was.", "In our tests the cohesive energies of 22 transition metals missed by 0.4 eV per atom on average, and a compound carries its elements' errors in proportion.", "The states at the Fermi level are averaged over about 0.1 eV.", "A label such as Y1 counts that element's sites, in the structure's order.", "The formation energy is relative to hcp Y (ferromagnetic in r²SCAN, unlike the real metal; the moments lower that metal by about 40 meV per Y atom), fcc Pd (ferromagnetic in r²SCAN, unlike the real metal; the moments lower that metal by about 10 meV per Pd atom) and fcc Al."], "values": {"formation_energy_eV_per_atom": -0.816, "energy_above_hull_meV_per_atom": 60, "cohesive_energy_eV_per_atom": 4.67, "band_gap_eV": 0.0, "states_at_fermi_level_per_eV_per_atom": 0.39, "unenhanced_sommerfeld_coefficient_mJ_per_K2_per_mol_of_atoms": 0.93, "density_g_per_cm3": 5.79, "volume_Å3_per_atom": 18.11, "magnetic_order": "none", "dimensions_of_bonding": 3, "is_polar": true, "nearest_neighbours_Å": {"Pd–Al": 2.53, "Y–Pd": 2.82, "Y–Al": 3.03}, "neighbours": {"Y1": "5 Pd (1 at 2.82, 2 at 3.00 and 2 at 3.13 Å), 8 Al at 3.07 to 3.48 Å and 2 Y at 3.47 Å", "Y2": "10 Al at 3.03 to 3.39 Å and 6 Pd at 3.07 to 3.52 Å", "Pd1": "6 Al (3 at 2.58, 1 at 2.63 and 2 at 2.84 Å) and 3 Y (1 at 2.82 and 2 at 3.07 Å)", "Pd2": "7 Al at 2.53 to 2.60 Å and 3 Y (2 at 3.28 and 1 at 3.49 Å)", "Pd3": "5 Al at 2.54 to 2.75 Å and 4 Y (2 at 3.00 and 2 at 3.13 Å)", "Al1": "3 Pd (2 at 2.54 and 1 at 2.63 Å), 5 Al (1 at 2.83, 2 at 3.21 and 2 at 3.28 Å) and 4 Y (2 at 3.09, 1 at 3.14 and 1 at 3.16 Å)", "Al2": "4 Pd (2 at 2.58 and 2 at 2.60 Å), 5 Al (1 at 2.67, 2 at 3.06 and 2 at 3.14 Å) and 3 Y (2 at 3.12 and 1 at 3.22 Å)", "Al3": "3 Pd (1 at 2.55 and 2 at 2.56 Å), 4 Al (1 at 2.67, 1 at 2.83 and 2 at 3.06 Å) and 3 Y (2 at 3.03 and 1 at 3.20 Å)", "Al4": "4 Pd (1 at 2.53, 1 at 2.64 and 2 at 2.84 Å), 5 Al (1 at 2.87, 2 at 3.14 and 2 at 3.21 Å) and 3 Y (1 at 3.39 and 2 at 3.48 Å) [2 more Al at 3.42 Å]", "Al5": "4 Pd (2 at 2.58, 1 at 2.62 and 1 at 2.75 Å), 1 Al at 2.87 Å and 5 Y (2 at 3.07, 1 at 3.15 and 2 at 3.19 Å)"}, "lowest_mixture_of_other_formulas": [{"formula": "YPd2Al3", "space_group": "P6/mmm", "share_of_atoms": 0.6, "formation_energy_eV_per_atom": -0.902, "structure_is_by_analogy": true}, {"formula": "YPdAl2", "space_group": "Cmcm", "share_of_atoms": 0.4, "formation_energy_eV_per_atom": -0.837, "structure_is_by_analogy": true}], "energy_above_that_mixture_meV_per_atom": 60}, "structure": {"cell": {"a": 4.324, "b": 25.05, "c": 6.688}, "sites": [["Y", "4a", 0, 0.0183, 0], ["Y", "4a", 0, 0.3254, 0.0356], ["Pd", "4a", 0, 0.108, 0.7442], ["Pd", "4a", 0, 0.2729, 0.5523], ["Pd", "4a", 0, 0.4489, 0.7846], ["Al", "4a", 0, 0.1016, 0.3516], ["Al", "4a", 0, 0.2069, 0.8493], ["Al", "4a", 0, 0.2112, 0.2489], ["Al", "4a", 0, 0.373, 0.5098], ["Al", "4a", 0, 0.4452, 0.1766]], "relaxed_in": "r²SCAN", "before_relaxation": {"source": "a calculated one from the Alexandria database", "space_group": "Cmc2_1", "cell": {"a": 4.351, "b": 25.179, "c": 6.708}, "sites": [["Y", "4a", 0, 0.0175, 0], ["Y", "4a", 0, 0.3254, 0.0304], ["Pd", "4a", 0, 0.1079, 0.7414], ["Pd", "4a", 0, 0.2733, 0.5446], ["Pd", "4a", 0, 0.4491, 0.7847], ["Al", "4a", 0, 0.1023, 0.3452], ["Al", "4a", 0, 0.2074, 0.841], ["Al", "4a", 0, 0.2109, 0.2429], ["Al", "4a", 0, 0.3737, 0.5084], ["Al", "4a", 0, 0.4455, 0.179]]}}, "notes_on_the_results": {"notes": ["Another structure of this formula, one from Alexandria in space group Ibam, lies 17 meV per atom below the crystal. That structure has a formation energy of −0.834 eV per atom and 18.4 Å³ per atom, and is listed with 20 atoms in its primitive cell. On its own mesh of k-points, that structure's gap is zero in r²SCAN.", "No lower state came from starting with parallel or opposed spins."]}, "run_times": {"relaxation_and_ground_state": ["The learned potential PET-MAD, first guess at the structure, which DFT may not use (20 atoms): 10 s on 4 vCPUs (AMD EPYC).", "r²SCAN single point, 2 runs (20 atoms): 50 s (36 k-points, spin-polarised) and 52 s (120 k-points, light settings) on 4 vCPUs (Intel Xeon).", "r²SCAN single point, 10 runs: from 10 s (20 atoms, 120 k-points, spin-polarised, light settings) to 70 s (40 atoms, 96 k-points, spin-polarised, light settings) on 16 vCPUs, summing to 5.4 min.", "r²SCAN relaxation, 2 runs (20 atoms): 14 s (120 k-points, 6 steps) and 20 s (336 k-points, 4 steps) on 16 vCPUs (AMD EPYC).", "r²SCAN single point with band energies (20 atoms, 120 k-points, bands at 125 k-points): 51 s on 16 vCPUs (Intel Xeon).", "Together these used 1.9 vCPU-hours."]}}